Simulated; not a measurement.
{"formula": "GaTiSbO6", "space_group": "P4_2nm", "property": "orbital make-up of the electronic states", "method": {"name": "r²SCAN, with Löwdin's projections of the states", "program": "our DFT code", "known_error": "In our tests on 61 crystals, our DFT code and VASP agreed within 0.05 eV on a centre and 1 point on a share nine times in ten, but another choice of orbitals often changes a share by 10 to 60% of itself, and typically moves a centre by 0.1 eV, or by 0.3 for an early metal's d and 0.7 for a metal's p."}, "notes": ["Our DFT code projects the states on free atoms' orbitals, made orthogonal by Löwdin's method, and our own script averages over energy, so counts and shares are approximate.", "A shell's centre is the mean energy of the middle 80% of its filled states, over all its element's atoms, and its marks are the means around their 10% and 90% points. Its count includes its share of the bonds, so a formally empty shell has one too.", "What a shell has below the lowest energy that is counted, as in the 2s bands of N, O and F, is left out, so its count can be short.", "Energies are from the valence-band top, and states are counted down to −12 eV, or −17 for Ga 4s and Sb 5s. A shell may have gaps between its marks, so its centre is a mean and needn't be a level. Weight in a distant band can pull a mark far out, and the centre too.", "The shares of the highest filled and the lowest empty state are means over any states that are degenerate with them. Those within 0.3 eV can differ, since a flatter band nearby can outweigh that state.", "The rest of the states lies in shells that aren't named, such as most elements' outer s, or in no orbital, as between the atoms. Most metals' empty p shells aren't projected on, so their neighbours' counts and shares take in part of that weight.", "These states are calculated without spin–orbit coupling, which would split Sb 5p.", "The remaining notes are on the crystal's structure and ground state.", "The gap in r²SCAN is typically 20 to 30% too narrow, by our tests."], "structure": {"cell": {"a": 4.601, "c": 9.058}, "sites": [["Ga", "2a", 0, 0, 0], ["Ti", "2a", 0, 0, 0.3315], ["Sb", "2a", 0, 0, 0.6673], ["O", "4c", 0.1945, 0.1945, 0.1687], ["O", "4c", 0.1947, 0.1947, 0.4989], ["O", "4c", 0.197, 0.197, 0.8333]], "relaxed_in": "r²SCAN", "starting_structure": "a calculated one from the Alexandria database"}, "values": {"filled_shells": {"Ga 4s": {"electrons_per_atom": 0.5, "centre_eV": -6.28, "lower_mark_eV": -8.1, "upper_mark_eV": -4.1}, "Ga 4p": {"electrons_per_atom": 0.7, "centre_eV": -4.22, "lower_mark_eV": -6.0, "upper_mark_eV": -2.4}, "Ti 3d": {"electrons_per_atom": 1.9, "centre_eV": -3.59, "lower_mark_eV": -6.0, "upper_mark_eV": -1.7}, "Sb 5s": {"electrons_per_atom": 0.7, "centre_eV": -8.36, "lower_mark_eV": -8.8, "upper_mark_eV": -6.2}, "Sb 5p": {"electrons_per_atom": 1.0, "centre_eV": -5.0, "lower_mark_eV": -6.3, "upper_mark_eV": -3.0}, "O 2p": {"electrons_per_atom": 5.0, "centre_eV": -2.81, "lower_mark_eV": -5.9, "upper_mark_eV": -0.9}}, "shares_within_0.3_eV_of_the_valence_band_top_percent": {"O 2p": 99, "the rest": 1}, "shares_within_0.3_eV_of_the_conduction_band_bottom_percent": {"Ti 3d": 82, "Sb 5s": 8, "O 2p": 5, "Ga 4s": 3, "the rest": 1}, "shares_of_the_highest_filled_state_percent": {"O 2p": 99}, "shares_of_the_lowest_empty_state_percent": {"Ti 3d": 82, "Sb 5s": 9, "Ga 4s": 4, "O 2p": 3, "the rest": 1}}, "ground_state": {"method": "r²SCAN", "program": "our DFT code", "energy_above_hull_meV_per_atom": 12, "magnetic_order": "none"}, "run_times": {"this_property": ["Our DFT code, r²SCAN single point with density of states (18 atoms, 108 k-points, 864-point k-mesh for the density of states): 25 s on 16 vCPUs (AMD EPYC)."]}}